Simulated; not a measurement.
{"formula": "Ba3As14", "space_group": "P2_1/c", "property": "orbital make-up of the electronic states", "method": {"name": "r²SCAN+rVV10, with Löwdin's projections of the states", "program": "our DFT code", "known_error": "In our tests on 61 crystals, our DFT code and VASP agreed within 0.05 eV on a centre and 1 point on a share nine times in ten, but another choice of orbitals often changes a share by 10 to 60% of itself, and typically moves a centre by 0.1 eV, or by 0.3 for an early metal's d and 0.7 for a metal's p."}, "notes": ["Our DFT code projects the states on free atoms' orbitals, made orthogonal by Löwdin's method, and our own script averages over energy, so counts and shares are approximate.", "A shell's centre is the mean energy of the middle 80% of its filled states, over all its element's atoms, and its marks are the means around their 10% and 90% points. Its count includes its share of the bonds, so a formally empty shell has one too.", "Energies are from the valence-band top, and states are counted down to −17 eV. A shell may have gaps between its marks, so its centre is a mean and needn't be a level. Weight in a distant band can pull a mark far out, and the centre too.", "The shares of the highest filled and the lowest empty state are means over any states that are degenerate with them. Those within 0.3 eV can differ, since a flatter band nearby can outweigh that state.", "The rest of the states lies in shells that aren't named, such as most elements' outer s, or in no orbital, as between the atoms. Most metals' empty p shells aren't projected on, so their neighbours' counts and shares take in part of that weight.", "The empty d shell of Ba is projected on for the shares, and not for the counts.", "The d shell of Ba is wide enough to take in part of the neighbours' states, so its weight in the filled states can be too high.", "These states are calculated without spin–orbit coupling, which would split Ba 5p.", "The remaining notes are on the crystal's structure and ground state.", "The gap in r²SCAN+rVV10 is typically 20 to 30% too narrow, by our tests."], "structure": {"cell": {"a": 6.866, "b": 13.671, "c": 12.18, "beta": 124.09}, "sites": [["Ba", "2a", 0, 0, 0], ["Ba", "4e", 0.1816, 0.1565, 0.3742], ["As", "4e", 0.0409, 0.1437, 0.639], ["As", "4e", 0.2587, 0.2213, 0.1322], ["As", "4e", 0.2932, 0.5031, 0.1855], ["As", "4e", 0.3155, 0.079, 0.8724], ["As", "4e", 0.3438, 0.7183, 0.7202], ["As", "4e", 0.3539, 0.686, 0.5265], ["As", "4e", 0.3899, 0.5595, 0.8238]], "relaxed_in": "r²SCAN+rVV10", "starting_structure": "a measured one from the Crystallography Open Database"}, "values": {"filled_shells": {"Ba 5p": {"electrons_per_atom": 6.0, "centre_eV": -13.22, "lower_mark_eV": -13.4, "upper_mark_eV": -12.6}, "As 4s": {"electrons_per_atom": 1.7, "centre_eV": -10.22, "lower_mark_eV": -13.8, "upper_mark_eV": -5.0}, "As 4p": {"electrons_per_atom": 3.5, "centre_eV": -2.73, "lower_mark_eV": -8.1, "upper_mark_eV": -0.5}}, "shares_within_0.3_eV_of_the_valence_band_top_percent": {"As 4p": 87, "Ba 5d": 8, "As 4s": 2, "the rest": 3}, "shares_within_0.3_eV_of_the_conduction_band_bottom_percent": {"As 4p": 60, "Ba 5d": 20, "As 4s": 13, "the rest": 7}, "shares_of_the_highest_filled_state_percent": {"As 4p": 92, "Ba 5d": 3, "As 4s": 2, "the rest": 4}, "shares_of_the_lowest_empty_state_percent": {"As 4p": 59, "Ba 5d": 19, "As 4s": 15, "the rest": 7}}, "ground_state": {"method": "r²SCAN+rVV10", "program": "our DFT code", "energy_above_hull_meV_per_atom": 0, "magnetic_order": "none"}, "notes_on_the_results": {"notes": ["The highest energy at which Ba 5p holds most of the states is −12.93 eV, and the next band begins 0.60 eV above that."]}, "run_times": {"this_property": ["Our DFT code, r²SCAN+rVV10 single point with density of states, 2 runs (34 atoms, 36 k-points, 192-point k-mesh for the density of states): 4.3 to 4.5 min each on 16 vCPUs (AMD EPYC).", "Of these, the runs added for the analysis of the shells (methods run: r²SCAN+rVV10) used 73 vCPU-minutes.", "Of these, the runs added for the analysis of the band edges (methods run: r²SCAN+rVV10) used 68 vCPU-minutes.", "A calculation may also rest on runs that weren't added for it."]}}